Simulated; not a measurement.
{"formula": "K3PdH5", "space_group": "P4/mbm", "property": "dielectric response", "method": {"name": "r²SCAN perturbation theory, at 0 K", "program": "dft", "known_error": "In our tests against measurements, in r²SCAN, electronic permittivities under 5, in transition metals' compounds, were typically 10% off (4 crystals), and static ones under 20 were 4% off (85, mostly measured at room temperature)."}, "notes": ["The indices and the reflectance, at normal incidence, hold well below the gap and above the vibrations, and the polarisability is by Clausius and Mossotti's relation. A single permittivity is a mean over directions, and the single index and the reflectance follow from the mean electronic permittivity. The principal indices are listed lowest first, and the birefringence is their spread.", "Tensors have x along a and y in the plane of a and b, and a Born tensor is that of the atom at its site's listed position, with a row for each direction of the field. An element's sites are numbered in the structure's order.", "The listed frequencies are harmonic, at Γ and transverse, with each degenerate set given once. Stability away from Γ wasn't calculated.", "The remaining notes are on the crystal's structure and ground state.", "The gap in r²SCAN is typically 20 to 30% too narrow, by our tests."], "structure": {"cell": {"a": 7.347, "c": 5.788}, "sites": [["K", "2a", 0, 0, 0], ["K", "4h", 0.1833, 0.6833, 0.5], ["Pd", "2d", 0, 0.5, 0], ["H", "2b", 0, 0, 0.5], ["H", "8k", 0.3869, 0.8869, 0.1987]], "relaxed_in": "r²SCAN", "starting_structure": "a measured one, of the deuterated compound, from the Crystallography Open Database"}, "values": {"static_permittivity": 8.13, "electronic_permittivity": 3.0, "ionic_permittivity": 5.14, "refractive_index": 1.73, "principal_refractive_indices": [1.718, 1.718, 1.757], "birefringence": 0.039, "reflectance_below_the_gap": 0.072, "electronic_polarisability_Å3_per_formula_unit": 14.9, "static_permittivity_tensor": [[8.18, 0, 0], [0, 8.18, 0], [0, 0, 8.04]], "electronic_permittivity_tensor": [[2.95, 0, 0], [0, 2.95, 0], [0, 0, 3.09]], "born_charges_e": [{"site": "K1", "mean": 1.11, "tensor": [[1.21, -0.02, 0], [0.02, 1.21, 0], [0, 0, 0.89]]}, {"site": "K2", "mean": 1.04, "tensor": [[0.96, 0.15, 0], [0.15, 0.96, 0], [0, 0, 1.21]]}, {"site": "Pd", "mean": -0.42, "tensor": [[-0.61, -0.46, 0], [-0.46, -0.61, 0], [0, 0, -0.06]]}, {"site": "H1", "mean": -1.01, "tensor": [[-0.98, 0.08, 0], [-0.08, -0.98, 0], [0, 0, -1.07]]}, {"site": "H2", "mean": -0.44, "tensor": [[-0.39, -0.12, 0.39], [-0.12, -0.39, 0.39], [0.4, 0.4, -0.55]]}], "infrared_active_frequencies_cm-1": [65, 71, 78, 102, 111, 135, 139, 480, 695, 722, 756, 764, 784, 1554, 1581], "permittivity_that_each_adds": [1.42, 0.02, 0.7, 0.72, 0.52, 0.23, 0.23, 0.61, 0.45, 0.06, 0.0, 0.0, 0.0, 0.1, 0.09], "other_optical_frequencies_cm-1": [64, 91, 103, 108, 109, 114, 152, 158, 288, 315, 333, 375, 486, 755, 758, 761, 775, 776, 1556, 1899, 1916, 1918], "highest_polar_longitudinal_frequency_cm-1": 1630}, "ground_state": {"method": "r²SCAN", "program": "dft", "energy_above_hull_meV_per_atom": 0, "magnetic_order": "none"}, "notes_on_the_results": {"notes": ["Of the 5.14 that the ions add to the mean permittivity, 1.42 comes from the vibration at 65 cm⁻¹ (kinetic energy 81% K and 18% Pd), 0.72 from that at 102 cm⁻¹ (61% K and 38% Pd) and 0.70 from that at 78 cm⁻¹ (69% Pd and 28% K). The polar vibrations' mean frequency, weighted by what each adds and taken over inverse squares, is 93 cm⁻¹.", "The lowest optical vibration's kinetic energy is 66% Pd and 31% K, and the highest one's 100% H.", "The structure's symmetry forbids piezoelectricity."]}, "run_times": {"this_property": ["r²SCAN DFPT Γ-point phonons, permittivity and Born charges with their ground state (18 atoms, 36 k-points, further k-points of its own for the field's response): 24 s on 16 vCPUs (AMD EPYC)."]}}